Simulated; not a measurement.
{"formula": "C", "space_group": "Fd-3m", "property": "relaxed structure and ground state", "method": {"name": "r²SCAN", "program": "ABINIT 10.8.3", "in_general": "The crystal is relaxed with density functional theory in ABINIT, a plane-wave PAW code, using r²SCAN, a meta-GGA functional, with spin. DFT starts from a learned potential's guess (PET-MAD or PET-OMat) where that lies near the starting structure, and from the starting structure too where the guess goes far. A few collinear magnetic orders are tried wherever a moment survives, and the relaxation keeps the starting symmetry unless such an order lowers it. All this is at 0 K, for perfectly ordered crystals, without zero-point energy, spin–orbit coupling, a Hubbard U or long-range dispersion forces. ABINIT's PAW files are the JTH set, which was made with PBE."}, "structure": {"origin_choice": 2, "cell": {"a": 3.559}, "sites": [["C", "8a", 0.125, 0.125, 0.125]], "relaxed_in": "r²SCAN", "starting_structure": "a measured one from the Crystallography Open Database", "before_relaxation": {"space_group": "Fd-3m", "origin_choice": 2, "cell": {"a": 3.567}, "sites": [["C", "8a", 0.125, 0.125, 0.125]]}}, "values": {"volume_Å3_per_atom": 5.63, "density_g_per_cm3": 3.54, "formation_energy_eV_per_atom": 0.131, "band_gap_eV": 4.33, "least_direct_gap_eV": 5.86, "magnetic_order": "none"}, "measured": ["Measured at 293 K: a = 3.567 Å (Houben et al., Journal of Applied Crystallography, 2023; COD 2300702). The relaxed volume is 0.7% smaller."], "notes_on_the_results": {"notes": ["Relaxed C: space group Fd-3m, 2 atoms in the primitive cell, 5.63 Å³ per atom, 3.54 g/cm³", "Neighbours: C has 4 C at 1.54 Å.", "Formation energy: 0.131 eV per atom, from graphite (space group P6_3/mmc).", "Magnetism: no moments survive from a start with parallel spins.", "Band gap (r²SCAN): 4.33 eV, indirect, from Γ to a point near k = (0.72, 0, 0). The least direct gap is 5.86 eV, at Γ. Here k is in the reciprocal axes of the conventional cell."]}, "run_times": {"this_calculation": ["ABINIT, r²SCAN single point, 2 runs (2 atoms): 14 s (12×12×12 k-mesh) and 16 s (7×7×7 k-mesh, spin-polarised, light settings) on 16 vCPUs (AMD EPYC).", "The learned potential PET-OMat, finite-difference Hessian to precondition DFT's relaxation (2 atoms): 9 s on 4 vCPUs (AMD EPYC).", "ABINIT, r²SCAN relaxation (2 atoms, 7×7×7 k-mesh, 2 steps): 17 s on 16 vCPUs (AMD EPYC).", "ABINIT, r²SCAN single point with band energies (2 atoms, 9×9×9 k-mesh, bands at 154 k-points): 18 s on 16 vCPUs (AMD EPYC).", "Together these used 18 vCPU-minutes."]}}